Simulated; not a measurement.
{"molecule": "ZrO2", "what": "The cross section and rate for the ionisation of zirconium dioxide by electrons, with its polarisability, in the gas", "formula": "O2Zr", "about": "Each species is calculated as one molecule in vacuum, in its lowest form found. Molecules are chosen to fill series, and some have never been made.", "series": ["The ions of MO2, in the gas"], "method": {"structure": "The lowest form found of the neutral, a singlet, from starts that the learned potential OrbMol-v2 proposed. It was relaxed in ωB97X-D3(BJ), in PySCF.", "cross_section": "The binary-encounter-Bethe (BEB) model of Kim and Rudd (Phys. Rev. A 50, 3954), a formula with no fitted constant, on the binding and kinetic energies of Hartree–Fock orbitals from PySCF 2.15.1. Those are in def2-TZVP. The level with the largest share (100%) of the orbital that ωB97X-D3(BJ)'s ion lacks is moved to ωB97M-V's vertical ionisation energy, as is any that lies above that, and the others keep Hartree–Fock's energies, which are often too deep. The rates depend strongly on those levels, so they're rougher than the peak. It's the total over all the ions that a collision gives, but leaves out excitation followed by autoionisation. Orbitals of like energies are listed together. Atoms beyond Ne have that basis uncontracted, and SBKJC core potentials, after Huo and Kim (Chem. Phys. Lett. 319, 576). Ionisation from those cores is left out.", "on_G₀W₀'s_levels": "The same sum, on ωB97X-D3(BJ)'s orbitals in that basis, with their binding energies from PySCF's G₀W₀ (density-fitted, by analytic continuation), and with no level moved. Each estimates a band of the photoelectron spectrum, without spin–orbit coupling, though beyond about 20 eV a real band often breaks up into satellites. Levels that DFT puts deeper than 40 eV only keep DFT's energies, and are marked so. A level's make-up is Löwdin's, in the free atoms' orbitals.", "dipole_and_polarisability": "ωB97M-V without its VV10 term, in PySCF, with all electrons in x2c-TZVPPall and diffuse functions. The polarisability is the electronic part alone, from the dipole in small static fields."}, "checks_against_measurements": ["On 1 measured peak cross section of a transition metal's compound, BEB on Hartree–Fock's levels is off by 0.30 Å² (2.0%), but that is too few to judge. BEB on G₀W₀'s levels is off by 9.7%.", "The rates, and the cross sections away from the peak, aren't checked.", "On 23 measured first photoelectron bands of transition metals' compounds (mostly closed shells), G₀W₀ is off by a mean of 0.25 eV (2.6%) and at most 0.7 eV, which passes the limit of 5% that was set beforehand. Their deeper levels aren't checked.", "On 16 measured polarisabilities (of hydrides, halides, three metallocenes and OsO4), ωB97M-V is off by a mean of 0.31 Å³ (3.6%), which passes the limit of 6% that was set beforehand, as do its trends. It had no case like this one, so this counts as unchecked."], "doubts": ["Some of these results are doubtful; see the notes after them."], "vertical_ionisation_energy_eV": {"ωB97M-V": 9.23, "PBE0-D3(BJ)": 9.06, "r²SCAN-D4": 8.96, "B2GP-PLYP-D3(BJ)": 9.48, "CCSD(T)": 9.22}, "Hartree–Fock_orbitals_[binding_eV,kinetic_eV,electrons]": [[10.5, 61.1, 2, "moved to the ionisation energy"], [11.0, 60.1, 2], [11.2, 51.0, 2], [11.8, 49.5, 2], [12.5, 58.7, 2], [13.1, 53.0, 2], [29.7, 79.9, 2], [30.4, 79.5, 2], [41.3, 41.2, 2], [42.5, 41.6, 4], [68.5, 27.3, 2], [557.2, 794.6, 4]], "BEB_cross_section_Å²": {"10 eV": 0.0787, "12 eV": 0.435, "15 eV": 1.62, "20 eV": 3.39, "30 eV": 5.54, "50 eV": 7.4, "70 eV": 7.98, "100 eV": 7.98, "200 eV": 6.65, "500 eV": 4.07, "1000 eV": 2.51}, "its_peak": {"eV": 84, "Å²": 8.06}, "BEB_rate_coefficient_for_Maxwellian_electrons_m³_per_s": {"kT = 2 eV": {"value": 2.6e-16, "with_the_methods'_highest_and_lowest_ionisation_energies": [2.4e-16, 2.8e-16]}, "kT = 3 eV": {"value": 2e-15, "with_the_methods'_highest_and_lowest_ionisation_energies": [1.9e-15, 2.1e-15]}, "kT = 5 eV": {"value": 1.2e-14, "with_the_methods'_highest_and_lowest_ionisation_energies": [1.2e-14, 1.3e-14]}, "kT = 10 eV": {"value": 5.8e-14, "with_the_methods'_highest_and_lowest_ionisation_energies": [5.7e-14, 6e-14]}}, "on_G₀W₀'s_levels": {"G₀W₀_levels_[binding_eV,kinetic_eV,electrons,make-up]": [[9.1, 64.0, 2, "97% O 2p"], [9.9, 62.1, 2, "79% O 2p"], [10.4, 53.1, 2, "81% O 2p"], [10.9, 51.3, 2, "72% O 2p, 27% Zr 4d"], [11.0, 58.8, 2, "71% O 2p, 20% Zr 4d"], [11.5, 52.2, 2, "72% O 2p, 24% Zr 4d"], [25.2, 82.1, 4, "79% O 2s"], [37.2, 40.9, 6, "92% Zr 4p"], [60.1, 27.4, 2, "97% Zr 4s", "DFT's"], [520.9, 793.9, 4, "100% O 1s", "DFT's"]], "BEB_cross_section_Å²": {"10 eV": 0.0971, "12 eV": 0.826, "15 eV": 2.31, "20 eV": 4.26, "30 eV": 6.62, "50 eV": 8.65, "70 eV": 9.23, "100 eV": 9.16, "200 eV": 7.55, "500 eV": 4.58, "1000 eV": 2.81}, "its_peak": {"eV": 80, "Å²": 9.28}, "BEB_rate_coefficient_for_Maxwellian_electrons_m³_per_s": {"kT = 2 eV": 4e-16, "kT = 3 eV": 2.9e-15, "kT = 5 eV": 1.6e-14, "kT = 10 eV": 7.2e-14}, "agreement": "Its first level, at 9.15 eV, is 1% below ωB97M-V's vertical ionisation energy. Its peak is 15% above that on Hartree–Fock's levels, and its rate at kT = 3 eV is 41% above theirs."}, "in_ωB97M-V": {"dipole_moment_D": 8.12, "mean_polarisability_Å³": 5.88}, "atoms_in_ωB97X-D3(BJ)_Å": "Zr 0.000 0.000 0.000; O -0.175 -1.737 0.236; O 1.431 0.569 0.854", "notes_on_the_results": {"doubts": ["In the reference determinant of B2GP-PLYP-D3(BJ), ZrO2⁺ at the neutral's structure is a mixture of spins (⟨S²⟩ is 0.91, against 0.75 for a pure doublet), which makes B2GP-PLYP-D3(BJ) less sure."]}, "run_times": ["ωB97X-D3(BJ) relaxations of a neutral species, with its vibrations, and its single points in four functionals and with spin–orbit coupling, and its ions at that structure, its Hartree–Fock orbitals and its dipole in small fields, in PySCF (3 atoms): 186 s on 4 vCPUs (AMD EPYC).", "ωB97X-D3(BJ) single points of a neutral and its cation, with the neutral's Hartree–Fock orbitals and G0W0 levels, in PySCF (3 atoms): 17 s on 4 vCPUs (Intel Xeon)."]}